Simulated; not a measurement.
{"material": "amorphous SiO₂/largely crystalline HfO₂ with an oxide layer of 75% Sr and 25% Mg", "family": "dipole layers between amorphous silica and largely crystalline hafnia", "design": {"dopant": "Mg", "codopant": "Sr", "share": 75}, "added_cations_1e14_per_cm2": {"Mg": 1.81, "Sr": 5.44}, "method": "Learned potentials made this structure. NEP89 quenched the two films, and PET-MAD relaxed them, and then, with every mass set to 25 u, melted the middle of the stack at 5000 K, held it at 3200 K for 4.5 ps, cooled it to 1400 K in 9 ps and then to 100 K, and relaxed it. r²SCAN at 500 eV (PAW, Γ point, dipole correction) then relaxed it for up to 12 steps, towards 0.12 eV/Å. Atoms tagged 0 stayed where the potentials put them, and those tagged 2 moved as one body. The undoped stacks' and crystalline oxides' values were calculated beforehand in the DFT code, with the same PAW files. A threshold shift is the vacuum step of a blank, which is the same stack with a layer of HfO₂, less this stack's.", "check_against_measurements": "This method missed its check: for six elements, differences between mean shifts were 0.32 V off, where 0.25 was allowed and predicting no change gives 0.44. That supports a large change's direction, and not its size. The other quantities are unchecked. Measured with Sr alone, in other stacks: the most negative of five caps of unknown dose (Kirsch et al., Applied Physics Letters, 2008), whose shifts were 0.25 to 0.6 V in size (Sivasubramani et al., VLSI Symposium 2007).", "limits": "There is no silicon channel, gate metal or fixed charge, and the layer was put at the interface by hand. The potentials have no explicit long-range electrostatics. PET-MAD's energies favour large dipoles more than r²SCAN's do, so it probably exaggerates differences between layers. The slab's free faces can set its gap. The melt's height is fixed by an assumed volume for each oxide, which the added thickness mostly repeats.", "note": "This is one small glass. Its step scatters from glass to glass by 0.6 to 1.2 V, depending on the layer, so only the mean of many is a prediction. A state's shares are as the DFT code divides it among the atoms, and another division would give other shares.", "zero_of_the_shifts": "The blank only adds HfO₂ to HfO₂, which should shift nothing, yet its vacuum step lies 0.26 ± 0.05 V from that of the stack with no layer, for an unknown cause. So the zero of these shifts is unsure by about that much, and those from the blank were mostly more negative than the measured ones.", "threshold_shift_of_all_cells_V": {"mean": -1.016, "standard_error": 0.078, "cells": 127, "mean_from_the_stack_with_no_layer": -0.744}, "r2SCAN": {"vacuum_step_hafnia_less_silica_eV": 0.474, "slab_gap_eV": 3.507, "highest_filled_state_shares": {"O": 0.95, "Si": 0.0, "Hf": 0.05, "Sr": 0.0, "Mg": 0.0}, "lowest_empty_state_shares": {"O": 0.7, "Si": 0.26, "Hf": 0.0, "Sr": 0.04, "Mg": 0.0}, "threshold_shift_V": -2.328, "largest_force_left_eV_per_angstrom": 0.074, "dopants": {"Mg": {"effective_coordination_number": 3.94, "oxygen_bond_angstrom": 1.996, "share_of_its_oxygens_on_Si": 0.57, "share_of_its_oxygens_on_Hf": 0.57}, "Sr": {"effective_coordination_number": 5.26, "oxygen_bond_angstrom": 2.524, "share_of_its_oxygens_on_Si": 0.66, "share_of_its_oxygens_on_Hf": 0.52}}, "Si_O_Si_bridges": 41, "oxygens_on_one_Si": 14, "O_O_bonds": 0}, "structure_from_the_learned_potentials": {"cell_angstrom": [10.5, 10.5, 29.0], "elements": "O O O O O O O O O O Si O O Si O Si O Si Si Si O O Si O Si Si O O O O O O O O O Si Si Si Si O O O O Si Si Si Si O O O O O O Si O Si Si Si O Si Si O O O Si O O O O O O O Hf O O Hf O O O Hf Hf O Hf O Hf Hf Hf Hf O Hf O O Hf O O O Hf Hf Hf O O O O O O O O O O O O Hf Hf O Hf Hf O O O Hf O O Hf O O O O O Hf O O O O O O Hf O O Hf O O O O Hf O Sr Sr Mg Sr Sr O O O O Mg O Sr O Sr O", "tags": "0000001010011001100101110011100000010111111100110101001010111010101111111112112222111122112121221122222111122212112212111111212121221221221122221111111111111111", "positions_angstrom": [[5.554, 1.892, 6.309], [6.562, 4.452, 5.801], [10.26, 9.547, 7.747], [0.335, 1.472, 8.865], [4.855, 10.169, 7.674], [3.696, 0.195, 5.333], [7.594, 3.919, 12.646], [0.95, 10.071, 5.42], [3.778, 7.603, 13.641], [6.982, 8.707, 7.775], [5.445, 3.518, 6.603], [1.303, 6.844, 13.683], [4.777, 0.116, 12.314], [2.313, 3.588, 6.237], [0.058, 5.784, 8.012], [4.264, 6.376, 9.536], [1.665, 3.568, 12.692], [0.138, 5.9, 6.398], [1.889, 1.726, 8.469], [4.626, 6.921, 12.431], [4.656, 7.613, 8.579], [2.893, 5.752, 8.843], [2.27, 8.175, 13.68], [7.942, 4.057, 9.976], [2.177, 0.62, 5.793], [10.296, 10.442, 9.075], [2.37, 1.294, 14.392], [9.882, 3.006, 11.404], [7.564, 1.804, 11.076], [8.821, 9.131, 5.716], [3.919, 3.954, 6.145], [5.776, 3.847, 8.193], [0.394, 7.495, 6.048], [2.238, 0.575, 7.401], [6.264, 9.827, 5.533], [5.757, 9.544, 11.649], [7.304, 8.705, 6.161], [9.829, 2.023, 15.798], [1.268, 5.814, 9.213], [1.114, 7.225, 10.027], [8.818, 10.475, 9.73], [5.681, 5.556, 9.813], [3.799, 6.837, 11.033], [0.524, 4.135, 11.728], [7.601, 5.665, 6.243], [6.919, 4.729, 8.997], [8.426, 0.419, 11.253], [5.801, 8.016, 12.21], [7.612, 5.646, 7.866], [1.03, 4.623, 10.262], [9.173, 5.46, 5.797], [9.607, 0.356, 12.294], [2.057, 3.175, 7.784], [10.387, 9.056, 6.204], [0.747, 9.758, 10.211], [5.102, 0.3, 6.189], [4.767, 4.317, 13.98], [5.566, 8.991, 8.539], [10.14, 5.327, 12.374], [0.851, 8.403, 11.078], [8.257, 3.273, 11.402], [7.103, 7.134, 5.706], [5.114, 5.47, 12.856], [1.957, 2.213, 5.371], [10.268, 6.722, 13.126], [1.336, 4.87, 5.887], [5.619, 9.588, 10.031], [10.079, 7.943, 12.015], [8.58, 2.814, 16.467], [9.269, 6.881, 14.333], [2.755, 1.675, 9.83], [7.319, 9.908, 11.9], [4.453, 4.698, 16.936], [8.673, 9.767, 19.142], [7.722, 4.824, 19.204], [1.279, 7.235, 22.135], [1.27, 4.381, 16.477], [5.152, 0.412, 15.653], [8.279, 5.869, 23.61], [10.029, 4.57, 23.239], [4.782, 1.986, 22.138], [4.782, 5.866, 23.607], [9.747, 5.323, 19.574], [8.465, 7.172, 20.054], [7.803, 2.974, 18.381], [6.541, 6.646, 19.313], [6.527, 9.818, 23.237], [6.532, 4.573, 23.238], [10.346, 2.906, 14.545], [6.795, 10.49, 19.628], [6.528, 8.346, 21.845], [5.84, 3.243, 17.682], [1.278, 1.984, 22.139], [1.215, 4.707, 19.626], [1.278, 8.675, 23.66], [8.277, 0.616, 23.614], [2.859, 5.993, 19.44], [10.226, 8.43, 19.203], [10.027, 9.82, 23.238], [3.03, 3.095, 21.853], [10.03, 3.096, 21.851], [8.276, 8.675, 23.657], [4.783, 3.426, 23.664], [1.235, 7.139, 20.059], [1.276, 9.591, 19.592], [3.459, 2.743, 16.502], [9.85, 3.486, 18.62], [4.776, 0.616, 23.609], [10.029, 8.345, 21.848], [3.029, 8.347, 21.847], [3.414, 4.191, 18.654], [8.279, 7.234, 22.132], [1.413, 3.3, 18.216], [10.044, 6.594, 18.142], [4.778, 7.234, 22.133], [3.03, 4.57, 23.24], [1.701, 1.909, 19.73], [1.28, 5.865, 23.608], [6.271, 8.664, 18.859], [4.857, 1.435, 17.279], [2.006, 8.984, 15.006], [3.386, 4.733, 14.794], [1.921, 3.226, 14.925], [6.991, 0.819, 17.756], [8.28, 3.427, 23.664], [7.457, 8.766, 16.028], [10.026, 5.817, 21.652], [10.334, 9.042, 17.253], [8.279, 1.983, 22.139], [4.858, 0.844, 19.448], [1.279, 3.424, 23.667], [3.022, 0.568, 21.653], [4.622, 2.885, 13.246], [3.029, 5.819, 21.653], [10.025, 0.568, 21.654], [2.736, 0.286, 19.538], [4.779, 8.674, 23.661], [6.526, 0.568, 21.653], [8.512, 9.942, 17.057], [4.673, 6.827, 20.052], [1.276, 0.615, 23.612], [6.531, 5.818, 21.65], [6.532, 3.097, 21.85], [3.028, 9.821, 23.238], [5.797, 4.443, 15.214], [8.181, 4.622, 14.774], [5.096, 8.416, 16.671], [4.343, 1.086, 14.049], [8.513, 9.218, 13.907], [4.854, 2.252, 10.873], [5.854, 6.1, 17.538], [3.195, 6.524, 17.492], [1.953, 8.88, 12.21], [3.161, 0.153, 17.561], [1.845, 0.176, 16.05], [9.268, 0.517, 15.481], [1.367, 1.114, 12.092], [7.913, 1.82, 19.995], [1.002, 6.871, 16.317], [0.708, 1.767, 16.694]]}, "structure_after_r2SCAN": {"cell_angstrom": [10.5, 10.5, 29.0], "elements": "O O O O O O O O O O Si O O Si O Si O Si Si Si O O Si O Si Si O O O O O O O O O Si Si Si Si O O O O Si Si Si Si O O O O O O Si O Si Si Si O Si Si O O O Si O O O O O O O Hf O O Hf O O O Hf Hf O Hf O Hf Hf Hf Hf O Hf O O Hf O O O Hf Hf Hf O O O O O O O O O O O O Hf Hf O Hf Hf O O O Hf O O Hf O O O O O Hf O O O O O O Hf O O Hf O O O O Hf O Sr Sr Mg Sr Sr O O O O Mg O Sr O Sr O", "tags": "0000001010011001100101110011100000010111111100110101001010111010101111111112112222111122112121221122222111122212112212111111212121221221221122221111111111111111", "positions_angstrom": [[5.554, 1.892, 6.309], [6.562, 4.452, 5.801], [10.26, 9.547, 7.747], [0.335, 1.472, 8.865], [4.855, 10.169, 7.674], [3.696, 0.195, 5.333], [7.608, 3.92, 12.619], [0.95, 10.071, 5.42], [3.811, 7.565, 13.605], [6.982, 8.707, 7.775], [5.445, 3.518, 6.603], [1.366, 6.716, 13.515], [4.772, 0.031, 12.286], [2.313, 3.588, 6.237], [0.058, 5.784, 8.012], [4.262, 6.362, 9.513], [1.633, 3.499, 12.611], [0.138, 5.9, 6.398], [1.889, 1.726, 8.469], [4.632, 6.858, 12.386], [4.656, 7.613, 8.579], [2.908, 5.737, 8.794], [2.278, 8.079, 13.608], [7.923, 4.011, 9.952], [2.177, 0.62, 5.793], [10.296, 10.442, 9.075], [2.28, 1.17, 14.259], [9.868, 2.942, 11.313], [7.552, 1.766, 11.101], [8.821, 9.131, 5.716], [3.919, 3.954, 6.145], [5.776, 3.847, 8.193], [0.394, 7.495, 6.048], [2.238, 0.575, 7.401], [6.264, 9.827, 5.533], [5.771, 9.481, 11.632], [7.304, 8.705, 6.161], [9.705, 1.888, 15.644], [1.288, 5.783, 9.186], [1.133, 7.186, 9.995], [8.811, 10.483, 9.705], [5.692, 5.569, 9.795], [3.773, 6.799, 11.005], [0.513, 4.065, 11.633], [7.601, 5.665, 6.243], [6.919, 4.729, 8.997], [8.424, 0.383, 11.244], [5.825, 7.929, 12.136], [7.612, 5.646, 7.866], [1.068, 4.548, 10.182], [9.173, 5.46, 5.797], [9.622, 0.285, 12.255], [2.057, 3.175, 7.784], [10.387, 9.056, 6.204], [0.751, 9.719, 10.175], [5.102, 0.3, 6.189], [4.694, 4.227, 13.89], [5.566, 8.991, 8.539], [10.122, 5.28, 12.213], [0.866, 8.364, 11.042], [8.252, 3.24, 11.387], [7.103, 7.134, 5.706], [5.077, 5.388, 12.78], [1.957, 2.213, 5.371], [10.307, 6.625, 13.03], [1.336, 4.87, 5.887], [5.637, 9.59, 10.016], [10.093, 7.892, 11.969], [8.446, 2.659, 16.324], [9.354, 6.756, 14.277], [2.766, 1.654, 9.811], [7.33, 9.845, 11.868], [4.311, 4.565, 16.823], [8.485, 9.596, 18.99], [7.556, 4.666, 19.05], [1.088, 7.041, 21.984], [1.164, 4.236, 16.357], [5.011, 0.241, 15.568], [8.087, 5.675, 23.46], [9.838, 4.376, 23.089], [4.59, 1.792, 21.987], [4.59, 5.672, 23.456], [9.58, 5.178, 19.427], [8.295, 7.002, 19.895], [7.643, 2.815, 18.25], [6.366, 6.481, 19.174], [6.336, 9.625, 23.086], [6.34, 4.379, 23.087], [10.251, 2.786, 14.414], [6.617, 10.326, 19.495], [6.336, 8.152, 21.694], [5.678, 3.104, 17.579], [1.087, 1.79, 21.988], [1.037, 4.518, 19.518], [1.086, 8.481, 23.509], [8.086, 0.423, 23.464], [2.673, 5.801, 19.316], [10.037, 8.265, 19.031], [9.836, 9.626, 23.087], [2.839, 2.902, 21.703], [9.838, 2.902, 21.701], [8.085, 8.482, 23.506], [4.591, 3.232, 23.513], [1.022, 6.941, 19.892], [1.116, 9.396, 19.404], [3.383, 2.598, 16.28], [9.676, 3.328, 18.479], [4.584, 0.423, 23.459], [9.838, 8.152, 21.697], [2.838, 8.153, 21.697], [3.229, 4.01, 18.498], [8.087, 7.04, 21.982], [1.215, 3.129, 18.114], [9.868, 6.414, 17.961], [4.587, 7.04, 21.982], [2.839, 4.376, 23.089], [1.515, 1.714, 19.577], [1.088, 5.671, 23.457], [6.084, 8.505, 18.714], [4.711, 1.289, 17.173], [1.931, 8.845, 14.94], [3.301, 4.65, 14.672], [1.841, 3.118, 14.822], [6.822, 0.675, 17.623], [8.089, 3.233, 23.514], [7.316, 8.641, 15.854], [9.835, 5.623, 21.501], [10.127, 8.879, 17.088], [8.088, 1.79, 21.989], [4.69, 0.69, 19.321], [1.087, 3.23, 23.516], [2.83, 0.374, 21.502], [4.553, 2.798, 13.151], [2.838, 5.625, 21.503], [9.833, 0.374, 21.504], [2.563, 0.104, 19.402], [4.587, 8.48, 23.51], [6.335, 0.374, 21.503], [8.339, 9.817, 16.914], [4.492, 6.64, 19.896], [1.085, 0.422, 23.461], [6.339, 5.624, 21.499], [6.34, 2.903, 21.7], [2.836, 9.628, 23.087], [5.717, 4.324, 15.121], [8.101, 4.585, 14.806], [4.931, 8.274, 16.523], [4.27, 1.001, 13.988], [8.547, 9.068, 13.827], [4.88, 2.179, 10.844], [5.718, 5.965, 17.386], [3.058, 6.349, 17.369], [1.981, 8.83, 12.158], [3.008, 0.027, 17.43], [1.75, 0.071, 15.908], [9.141, 0.383, 15.34], [1.363, 1.056, 12.017], [7.739, 1.649, 19.85], [0.885, 6.728, 16.204], [0.574, 1.626, 16.554]]}, "run_times": ["melt and quench of 2 cells with the learned potential PET-MAD, 64 runs (160 atoms): 2,063 to 6,401 s each on 4 vCPUs (AMD EPYC, Intel Xeon).", "r²SCAN relaxation, 127 runs (160 atoms): 87 to 799 s each on 16 vCPUs (AMD EPYC, Intel Xeon).", "HSE06 single point, 4 runs (160 atoms): 402 to 529 s each on 16 vCPUs (AMD EPYC)."]}